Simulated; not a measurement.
{"formula": "Zn7P10", "space_group": "Fdd2", "property": "point defect", "of": {"defect": "C on P's site", "site": ["P", "16b", 0.0497, 0.3696, 0.5967]}, "method": {"name": "r²SCAN supercell at one k-point, searched from several starting structures in PBEsol, corrected for its size, and set against HSE06's band edges", "program": "VASP 6.6.1, with our DFT code for the band edges and the permittivity, and pydefect 0.10.1 for the correction", "known_error": "Twenty-four acceptors' levels were 0.26 eV from measured ones on average, and mostly too deep; formation energies were 0.5 eV off for Schottky and Frenkel pairs, nearly all in halides, and a like calculation of neutral oxygen vacancies was 0.8 eV off."}, "notes": ["Charges from +1 to −1 were calculated, in a supercell of 102 atoms whose images lie 12.6 Å apart. There, at one mean-value k-point, away from Γ, VASP relaxed eleven defect structures with PBEsol, and then, with r²SCAN, the best at each charge that the defect held. A relaxation stops, often at its first step in the second functional, once it is predicted to gain under 4 meV more in the first or 8 meV in the second, and that gain is counted. One that runs out of steps may have up to 50 meV left. The size correction (after Kumagai and Oba) uses a static permittivity of 18 to 20 by axis. Of three sites it is on the one that is lowest at a charge of −1, by 0.09 and 1.05 eV in PBEsol. Its other charges were started only there, and on another site its levels may differ. Of the five sites that P has, only three were calculated.", "Only the nearest neighbours are listed, so longer bonds may be left out.", "The remaining notes are on the crystal's structure and ground state.", "The gap in r²SCAN is typically 20 to 30% too narrow, by our tests."], "caution": "Some of these results are doubtful; see the notes after them.", "structure": {"cell": {"a": 21.507, "b": 26.074, "c": 4.36}, "sites": [["Zn", "8a", 0, 0, 0], ["Zn", "16b", 0.0002, 0.2019, 0.4709], ["Zn", "16b", 0.1117, 0.2896, 0.6666], ["Zn", "16b", 0.1204, 0.4226, 0.2698], ["P", "16b", 0.036, 0.1376, 0.821], ["P", "16b", 0.0416, 0.0611, 0.6375], ["P", "16b", 0.0439, 0.4402, 0.8615], ["P", "16b", 0.0497, 0.3696, 0.5967], ["P", "16b", 0.0798, 0.2482, 0.2149]], "relaxed_in": "r²SCAN", "starting_structure": "a calculated one from the Materials Cloud three-dimensional crystals database, as copied in the data set Massive Atomic Diversity"}, "values": {"host_band_gap_eV": 2.12, "stable_charges": [0, -1], "further_charges_may_be_stable": true, "transition_levels": [{"charges": "0/-1", "above_valence_band_eV": null, "below_conduction_band_eV": null}], "formation_energy_with_fermi_level_at_valence_band_top_eV": {"0": null, "-1": 2.7}, "formation_energy_with_fermi_level_in_mid_gap_eV": 1.64, "growth_for_these_energies": {"favours_the_defect": "most", "chemical_potentials_from_elements_at_0_K_eV": {"C": 0.0, "P": -0.4}, "in_equilibrium_with": ["the phases into which the crystal would decompose, in its place", "elemental C", "solid ZnP₂ from the Materials Project", "solid Zn₃P₂ from the Materials Project"]}}, "ground_state": {"method": "r²SCAN", "program": "our DFT code", "energy_above_hull_meV_per_atom": 71, "magnetic_order": "none"}, "notes_on_the_results": {"notes": ["Aligned by the mean electrostatic potential, HSE06's valence-band top lies 0.28 eV below r²SCAN's, and its conduction-band bottom 0.14 eV above r²SCAN's, whose gap is 1.69 eV with the supercell's settings. Unless it is said below, a deep level stays put while those edges move, so its depth changes by that edge's shift.", "The level (0/−1) isn't settled: at a charge of 0, the search for a trapped hole found only one that is spread over many atoms, whose depth this method can't give. It isn't known whether the defect can turn positive.", "At a charge of −1, it has 2 P at 1.83 Å and 2 Zn at 2.06 to 2.41 Å, where P had 2 P at 2.18 to 2.21 Å and 2 Zn at 2.50 Å, and one Zn atom has moved 0.8 Å towards the defect's site.", "These energies put the crystal 71 meV per atom above its competing phases of other formulas, so it is taken as level with them, which narrows the chemical potentials' range or fixes them.", "These further numbers aren't settled. A state at a charge of 0 isn't counted, since a carrier might trap itself more deeply. If it is counted, then by r²SCAN's own states, at +1, 0 and −1, (0/−1) lies 0.47 eV above the valence-band top.", "These numbers aren't settled, and are only for information. With the Fermi level at the valence-band top, the formation energy came out at 2.67 eV or less at a charge of 0. A bound isn't a run's energy, but that of the next charge with a weakly bound carrier added.", "No growth is in equilibrium with so unstable a crystal. Its own atoms' chemical potentials are on average 0.07 eV higher than those that are used, and one element's may be many times that, which would shift the formation energies, but not the levels."]}, "run_times": {"this_property": ["Our DFT code, r²SCAN single point (34 atoms, 24 k-points): 27 s on 4 vCPUs (AMD EPYC).", "Our DFT code, HSE06 single point with band energies (34 atoms, 24 k-points, bands at 4 k-points): 5.6 min on 32 vCPUs (AMD EPYC).", "Our DFT code, r²SCAN single point with band energies (34 atoms, 40 k-points, bands at 4 k-points): 17 s on 16 vCPUs (AMD EPYC).", "Our DFT code, r²SCAN DFPT Γ-point phonons, permittivity and Born charges with their ground state (34 atoms, 36 k-points, 243-point k-mesh for the density and further k-points of its own for the field's response): 6.6 min on 16 vCPUs (AMD EPYC).", "pydefect, finite-size charge corrections, 10 runs: 2 to 4 s each on 4 vCPUs (AMD EPYC), summing to 26 s.", "Its runs, timed or not, include those on the perfect crystal, and any on an element, but not those behind its hull of competing phases."]}}